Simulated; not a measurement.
{"formula": "OsSe2", "space_group": "C2/m", "property": "spin–orbit splittings at the band edges", "method": {"name": "r²SCAN with spin–orbit coupling", "program": "dft", "known_error": "In our tests on 11 semiconductors with no atom heavier than tellurium, r²SCAN's split-off energies were typically 5% under the measured ones (in Carrier and Wei, arXiv:cond-mat/0403409), while its gaps are usually too narrow, and its spin splittings have had only one test against measurement (Sakano et al., arXiv:1205.3005)."}, "notes": ["The bands, and so the gap, were made self-consistent with spin–orbit coupling, with no atom moved.", "The crystal has an inversion, which with time reversal keeps every level twofold, so no band's spins are split.", "Coordinates of k are in the reciprocal axes of the conventional cell.", "The remaining notes are on the crystal's structure and ground state.", "With spin–orbit coupling a gap in r²SCAN+rVV10 is usually too narrow, so it needn't be nearer the real one than the gap without."], "caution": "The crystal's structure or ground state is in some doubt; see the notes after the results.", "structure": {"cell": {"a": 12.427, "b": 3.634, "c": 5.712, "beta": 102.47}, "sites": [["Os", "4i", 0.2479, 0, 0.3019], ["Se", "4i", 0.1489, 0, 0.8581], ["Se", "4i", 0.3867, 0, 0.662]], "relaxed_in": "r²SCAN+rVV10", "starting_structure": "a calculated one from the Alexandria database"}, "values": {"r²SCAN_gap_without_the_coupling_eV": 0.68, "r²SCAN_gap_with_the_coupling_eV": 0.56, "valence_top_at": "near k = (1, 0.22, 0)", "conduction_bottom_at": "zone-boundary point k = (1, 0, 0)", "valence_spin_splitting_meV": 0, "valence_spin_splitting_coefficient_α_eV_Å": 0, "conduction_spin_splitting_meV": 0, "conduction_spin_splitting_coefficient_α_eV_Å": 0}, "ground_state": {"method": "r²SCAN+rVV10", "program": "dft", "energy_above_hull_meV_per_atom": 66, "magnetic_order": "none"}, "notes_on_the_results": {"notes": ["Without the coupling, neither edge is a threefold level that lies clear of the other bands, so no split-off energy is given.", "The remaining notes are on the crystal's structure and ground state.", "The crystal lies 66 meV per atom above another structure of this formula, a measured one (COD 9012407) in space group Pa-3.", "At its size, the gap in r²SCAN+rVV10 is typically 20 to 40% too narrow, by our tests, and can be under half the real one."]}, "run_times": {"this_property": ["r²SCAN single point, 2 runs (6 atoms): 8 s (80 k-points) and 19 s (360 k-points) on 4 vCPUs (Intel Xeon).", "r²SCAN single point with band energies (6 atoms, 200 k-points, bands at 286 k-points): 6 s on 16 vCPUs (Intel Xeon).", "r²SCAN single point with band energies (6 atoms, 200 k-points, bands at 44 k-points): 19 s on 4 vCPUs (Intel Xeon).", "r²SCAN+SOC single point with band energies (6 atoms, 135 k-points, with a search for the band edges over many further k-points): 13 s on 16 vCPUs (Intel Xeon).", "Together these used 8.1 vCPU-minutes."]}}